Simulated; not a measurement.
{"formula": "V2Te9", "space_group": "C2/c", "property": "surface energy and band edges", "of": {"face": "(1 1 0)", "termination": "2 Te, with V at 0.21 Å beneath it as cut"}, "method": {"name": "r²SCAN+rVV10 on a slab", "program": "dft", "known_error": "Magnets with a gap are untested, and on ten faces of other crystals ionisation energies were on average 0.8 eV too low in r²SCAN and 0.4 eV off in HSE06, and up to 1.7 and 1.1 too low."}, "notes": ["The slab was started in the crystal's magnetic order, and no other was tried at the face.", "Layers, chains or molecules can stay where the learned potential left them, with forces under the limit, so the outer atoms' moves are unsure.", "The moments are sizes, for each element's outermost atoms, however deep those lie. Each is within a sphere whose radius is about 0.4 of its atom's shortest bond, so a change in that bond at the face changes the value by that alone.", "The cut breaks 5.0 V–Te (2.81 to 2.82 Å) and 1.3 V–V (3.24 Å) bonds per nm², for the two new faces together.", "The slab's atoms weren't shaken in DFT, so any distortion that orders the orbitals at the face may have been missed. In our tests with a U on six faces whose ions have a choice of orbitals, shaking lowered two surface energies, by 12 and 23%.", "The slab is bare and stoichiometric. A learned potential (PET-OMat) chose its cut and starting positions, from which r²SCAN+rVV10 relaxed it, with its middle held. A reconstruction may have been missed.", "The values leave out spin–orbit coupling.", "The remaining notes are on the crystal's structure and ground state.", "Without a U, the gap in r²SCAN+rVV10 of a compound with moments on an open d shell can be several times too narrow.", "r²SCAN+rVV10 can choose the wrong magnetic order, or give one to a crystal that really has none."], "caution": "Some of these results are doubtful; see the notes after them.", "values": {"surface_energy_J_per_m2": 0.38, "ionisation_energy_eV": 5.08, "electron_affinity_eV": 4.63, "gap_at_face_eV": 0.45, "tensile_surface_stress_averaged_over_directions_N_per_m": 0.2, "outer_atoms_move_out_from_slab_middle_A": {"Te": 0.11}, "moment_within_spheres_of_topmost_atoms_μB": {"V": 1.38}, "their_moment_within_spheres_in_the_crystal_μB": {"V": 1.52}}, "structure": {"cell": {"a": 11.591, "b": 13.479, "c": 8.926, "beta": 93.46}, "sites": [["V", "8f", 0.1244, 0.2348, 0.4126], ["Te", "4e", 0, 0.086, 0.25], ["Te", "8f", 0.0648, 0.1515, 0.9484], ["Te", "8f", 0.1009, 0.3202, 0.1185], ["Te", "8f", 0.1637, 0.3362, 0.684], ["Te", "8f", 0.2469, 0.4163, 0.4386]], "relaxed_in": "r²SCAN+rVV10", "starting_structure": "a guess, made by putting other elements into another crystal's structure, and relaxing or resizing it with learned potentials", "slab": {"atoms": 132, "thickness_A": 26.3, "surface_cell": {"a": 8.93, "b": 17.78, "gamma": 92.3}}}, "ground_state": {"method": "r²SCAN+rVV10", "program": "dft", "energy_above_hull_meV_per_atom": 89, "magnetic_order": "antiferromagnetic"}, "notes_on_the_results": {"notes": ["Those differ slightly, which adds to the error of any difference between the runs, and can by itself fail a check.", "Relaxing moves Te atoms by up to 2.3 Å, so the values are of a face that has rearranged, and may no longer end as it was cut.", "HSE06 wasn't run on this slab, and so gives no band edges, but it gives the crystal a gap of 0.81 eV."]}, "run_times": {"this_property": ["The learned potential PET-OMat, first guess at the structure, which DFT may not use (44 atoms): 12 s on 4 vCPUs (AMD EPYC).", "The learned potential PET-OMat, screening and relaxations of candidate slabs, 3 runs (at most 96 atoms): from 2.2 min (1 face) to 4.1 min (7 faces) on 16 vCPUs, summing to 9.6 min.", "r²SCAN+rVV10 relaxation in a fixed cell, 5 runs (spin-polarised, cell with vacuum): from 64 s (44 atoms, 6 k-points, 5 steps) to 14 min (132 atoms, 6 k-points, 7 steps) on 16 vCPUs (AMD EPYC), summing to 28 min.", "r²SCAN+rVV10 relaxation in a fixed cell (132 atoms, 4 k-points, spin-polarised, cell with vacuum, 6 steps): 4.7 min on 32 vCPUs (AMD EPYC).", "r²SCAN+rVV10 single point, 10 runs (spin-polarised): from 31 s (44 atoms, 4 k-points, cell with vacuum) to 6.7 min (132 atoms, 8 k-points, cell with vacuum) on 16 vCPUs, summing to 27 min.", "r²SCAN+rVV10 single point with band energies, 5 runs (spin-polarised): from 21 s (44 atoms, 6 k-points, bands at 1 k-point) to 21 min (132 atoms, 8 k-points, bands at 17 k-points, cell with vacuum) on 16 vCPUs (AMD EPYC), summing to 44 min.", "HSE06 single point with band energies (44 atoms, 4 k-points, bands at 3 k-points, spin-polarised): 3.1 min on 32 vCPUs (AMD EPYC).", "PBEsol+U single point, 6 runs (44 atoms, 2 k-points, spin-polarised): 27 to 37 s each on 4 vCPUs (AMD EPYC), summing to 3.4 min.", "PBEsol+U search for the lowest filling of the orbitals (44 atoms, 2 k-points, spin-polarised, light settings): 52 s on 4 vCPUs (AMD EPYC).", "HSE06 single point (44 atoms, 4 k-points, spin-polarised): 22 min on 32 vCPUs (AMD EPYC).", "HSE06 single point (44 atoms, 4 k-points, spin-polarised, cell with vacuum): 5.2 min on 16 vCPUs (AMD EPYC).", "Together these used 46 vCPU-hours.", "These runs were for 3 cuts of its faces together."]}}